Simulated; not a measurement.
{"series": "Be in place of Si at the dislocations of 4H-SiC", "what_changes": "the dislocation", "about": "These values are gathered from the members' own records, and the series may have further members that aren't given here. A pair of members is compared in the methods that have both. The methods disagree on it if two put it in opposite orders, each by more than any stated margin, and it's otherwise too close to tell if one is within that margin. Signs are counted likewise. A percentage is null where the mean size is within the margin. Agreement between methods doesn't show that they're right.", "quantities": [{"quantity": "the binding energy at the best place found, with the Fermi level at mid-gap unless a note says otherwise, in eV (positive for attraction)", "methods_and_checks": ["Plane-wave PAW DFT, on periodic arrays of dislocations 1 to 4 nm apart. r²SCAN relaxed the structures, and the other methods are single points. This kind of calculation missed its small check against measurements. In Si, r²SCAN binds neutral O 44% and neutral B 90% more strongly than measured, and neutral Au 53% more weakly, though measurements average over sites. A weaker check of sites, mostly against images of nitride alloys, passed with 9 of 10: in eight cases in GaN, AlN and diamond (four from one experiment) r²SCAN puts the solute on the observed side of the core, as its size alone would, and in GaN it picks the dislocation that gathers more Al, but not the one that gathers more Mg. Binding energies in other hosts, and the charge levels, are unchecked."], "members": [{"member": "basal 30° Shockley partial (C core)", "note": "Its charge is −1 at the core and −2 in the perfect crystal.", "r²SCAN": 0.45, "HSE06": 0.56, "dielectric-dependent r²SCAN hybrid": 0.58}, {"member": "basal 30° Shockley partial (Si core)", "note": "Its charge is 0 at the core and −2 in the perfect crystal.", "r²SCAN": 1.91, "HSE06": 2.16, "dielectric-dependent r²SCAN hybrid": 2.08}, {"member": "basal 90° Shockley partial (C core; double period)", "note": "Its charge is −1 at the core and −2 in the perfect crystal.", "r²SCAN": 0.51, "HSE06": 0.63, "dielectric-dependent r²SCAN hybrid": 0.65}, {"member": "basal 90° Shockley partial (C core; single period)", "note": "Its charge is −1 at the core and −2 in the perfect crystal.", "r²SCAN": 0.58, "HSE06": 0.68, "dielectric-dependent r²SCAN hybrid": 0.71}, {"member": "basal 90° Shockley partial (Si core; double period)", "note": "Its charge is 0 at the core and −2 in the perfect crystal.", "r²SCAN": 1.86, "HSE06": 2.12, "dielectric-dependent r²SCAN hybrid": 2.01}, {"member": "basal 90° Shockley partial (Si core; single period)", "note": "Its charge is 0 at the core and −2 in the perfect crystal. Its record lists doubts.", "r²SCAN": 2.07, "HSE06": 2.34, "dielectric-dependent r²SCAN hybrid": 2.24}, {"member": "Frank partial of vacancy type (C core)", "note": "Its charge is 0 at the core and −2 in the perfect crystal. Its record lists doubts.", "r²SCAN": 2.12, "HSE06": 2.28, "dielectric-dependent r²SCAN hybrid": 2.34}, {"member": "Frank partial of vacancy type (Si core)", "note": "Its charge is 0 at the core and −2 in the perfect crystal. Its record lists doubts.", "r²SCAN": 1.68, "HSE06": 2.03, "dielectric-dependent r²SCAN hybrid": 1.9}, {"member": "threading edge (a-type) dislocation", "note": "Its charge is −1 at the core and −2 in the perfect crystal. In r²SCAN the clean cell would itself take up charge at that Fermi level, so the neutral line isn't the true reference there. Its record lists other doubts.", "r²SCAN": 2.16, "HSE06": 2.22, "dielectric-dependent r²SCAN hybrid": 2.34}], "agreement": {"margin": 0.03, "all methods": {"on_each_member's_sign": {"agree": 9, "disagree": 0}, "on_each_pair's_order": {"agree": 33, "disagree": 3}}, "HSE06 against r²SCAN": {"on_each_member's_sign": {"agree": 9, "disagree": 0}, "on_each_pair's_order": {"agree": 33, "disagree": 3}, "mean_difference": 0.187, "mean_absolute_difference_as_percent_of_the_mean_size": 12.6, "mean_absolute_difference_in_changes_between_members_as_percent_of_their_mean_size": 14.1}, "dielectric-dependent r²SCAN hybrid against r²SCAN": {"on_each_member's_sign": {"agree": 9, "disagree": 0}, "on_each_pair's_order": {"agree": 35, "disagree": 0, "too_close_to_tell": 1}, "mean_difference": 0.168, "mean_absolute_difference_as_percent_of_the_mean_size": 11.3, "mean_absolute_difference_in_changes_between_members_as_percent_of_their_mean_size": 4.9}}}]}